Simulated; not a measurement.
{"formula": "Au3Bi", "space_group": "P6_3/mmc", "property": "electric field gradients and quadrupole couplings", "method": {"name": "r²SCAN", "program": "dft", "known_error": "These runs use's own PAW data, which differ from the ground state's."}, "notes": ["Spin–orbit coupling is left out, which can move the gradients at and beside Au and Bi. In our tests it moved some heavy elements' by next to nothing, and Bi's in Bi₂Se₃ by over half."], "caution": "Some of these results are doubtful; see the notes after them.", "values": {"sites": {"Au": {"Vzz_1e21_V_per_m2": -9.13, "asymmetry": 0.5, "isotope": "197Au", "quadrupole_coupling_size_MHz": 121, "highest_NQR_line_MHz": 62.8}, "Bi": {"Vzz_1e21_V_per_m2": -20.1, "asymmetry": 0.0, "Vzz_axis": "along c", "isotope": "209Bi", "quadrupole_coupling_size_MHz": 205, "highest_NQR_line_MHz": 34.1}}}, "structure": {"cell": {"a": 6.531, "c": 4.527}, "sites": [["Au", "6h", 0.8453, 0.6906, 0.25], ["Bi", "2c", "1/3", "2/3", 0.25]], "relaxed_in": "r²SCAN", "starting_structure": "a calculated one from the Alexandria database"}, "ground_state": {"method": "r²SCAN", "program": "dft", "energy_above_hull_meV_per_atom": 80, "magnetic_order": "none"}, "notes_on_the_results": {"notes": ["The gradients are for atoms at rest. Vzz is the tensor's principal value of largest size. A coupling is the size of eQVzz/h, for the isotope's tabulated quadrupole moment Q (Stone, IAEA, INDC(NDS)-0833, 2021, and for Bi arXiv:2503.19488).", "By Löwdin's projections in the DFT code, Bi's p orbital along the axis of Vzz holds 1.13 electrons, and the two across it 1.07 each on average. These counts move charge from anions to cations, so they compare only between sites with like neighbours, and to about 0.03 electron. In our tests an imbalance of under 0.2 electron followed the gradient poorly.", "The gradient at Au is less sure than the known error says. Those of linear gold(I) were 11 to 38% too small, and those of square-planar gold(III) up to 1.9 mm/s off, most of all where the measured one is near zero.", "At Au, a coarser mesh of k-points may change the gradient by up to a quarter, or by 0.04 × 10²¹ V/m² where it is small.", "The remaining notes are on the crystal's structure and ground state.", "Another structure of this formula, one from Alexandria in space group C2/m, lies 19 meV per atom below the crystal."]}, "run_times": {"this_property": ["r²SCAN single point with electric field gradients (8 atoms, 3,042 k-points): 1.9 min on 4 vCPUs (Intel Xeon).", "r²SCAN single point with electric field gradients on a coarser k-mesh as a check (8 atoms, 1,400 k-points): 57 s on 4 vCPUs (Intel Xeon).", "r²SCAN single point (8 atoms, 704 k-points): 34 s on 4 vCPUs (Intel Xeon).", "Together these used 14 vCPU-minutes."]}}